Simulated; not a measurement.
{"formula": "SrAg2Zn2", "space_group": "I4/mmm", "property": "optical response and colour of a metal", "method": {"name": "r²SCAN", "program": "dft", "known_error": "In our tests on 21 metals, its reflectance near 633 nm missed the measured one by 4 percentage points in the median, but by 19 to 28 in copper, TiN and AuAl₂, and in an earlier test by 38 in VN."}, "notes": ["The spectrum is that of independent particles, without local fields or spin–orbit coupling. The free electrons' damping isn't calculated, but taken as 0.1 eV. The transitions between bands are smeared by 0.1 eV, and their lifetimes, which would smooth peaks and dips, are left out.", "A reflectance is a flat surface's at normal incidence, and the colour is that of its mirror reflection in daylight. They and ε are means over polarisations. The film is free-standing and has that mean ε, and the sunlight is AM1.5G. The sphere is far smaller than the wavelength, and a value for a range is a mean over photon energy.", "r²SCAN puts the filled d bands of Ag too high, so any transitions from them begin too low, in a true metal by some tenths of an eV.", "The lowest plasmon is taken as the first energy at which ε₁ rises through zero with an ε₂ under 2, or under 5 if that zero is sharp. The strongest peak of energy loss can lie far higher. Over 8 eV ε₁ often grazes zero, so the plasmon can be many eV wide, and another zero could have counted. Its energy hasn't been tested against measurement."], "caution": "The crystal's structure or ground state is in some doubt; see the notes after the results.", "structure": {"cell": {"a": 4.511, "c": 10.797}, "sites": [["Sr", "2a", 0, 0, 0], ["Ag", "4e", 0, 0, 0.3731], ["Zn", "4d", 0, 0.5, 0.25]], "relaxed_in": "r²SCAN", "starting_structure": "a calculated one from the Alexandria database"}, "values": {"unscreened_plasma_energy_of_free_electrons_eV": 6.11, "least_unscreened_plasma_energy_over_polarisations_eV": 4.86, "polarisation_of_plasmon_and_onset": "across c", "lowest_plasmon_eV": 8.46, "interband_onset_eV": null, "reflectance_percent": {"450 nm": 77, "550 nm": 79, "633 nm": 79, "650 nm": 79}, "permittivity_at_633_nm": {"ε1": -18, "ε2": 12}, "interband_ε2": {"0.5 eV": 39, "0.75 eV": 40, "1 eV": 36, "1.25 eV": 27, "1.5 eV": 19, "2 eV": 11, "3 eV": 3.1, "5 eV": 3.8}, "plasmonic_quality_−ε1/ε2_at_633_nm": 1.4, "colour_CIELAB": {"L*": 91, "a*": -1, "b*": 1, "C*": 2}, "sunlight_absorbed_by_an_opaque_piece_percent": 21, "daylight_through_a_10_nm_film_percent": 33, "width_of_hyperbolic_range_eV": 0.0, "absorption_of_a_small_sphere_in_water_um2_per_um3": {"400 to 700 nm": 20, "700 to 1350 nm": 3.2}, "mean_interband_ε2_from_800_to_2500_nm": 32}, "ground_state": {"method": "r²SCAN", "program": "dft", "energy_above_hull_meV_per_atom": 63, "magnetic_order": "none"}, "notes_on_the_results": {"notes": ["The free electrons' plasma energy is 6.11 eV (6.6 across c and 4.9 along c). The plasmon is given for light polarised across c, where the crystal conducts best. That polarisation's ε₁ first rises through zero at 4.44 eV, but with an ε₂ of 2.2 that is too damped to count as a plasmon. With such a loss a zero counts only if its width is under a fifth of its energy, and this one's width is 1.48 eV. The lowest zero that is sharp, or has little loss, is the plasmon at 8.46 eV.", "Up to 8 eV, the mean ε₂ of the transitions between bands has a local peak of 3.8 at 5.1 eV. For light polarised across c, the ε₂ of the transitions between bands is already over 1 at 0.3 eV, the lowest energy that is looked at, so no onset is given. A clear window, in which it stays under 1 just above the plasmon, is looked for only where the plasmon lies under 5 eV.", "At 633 nm, by axis, ε is −19 + 9.8i across c and −15 + 17i along c. Depending on the polarisation, it reflects 82% across c and 72% along c, a contrast of 11 points by the unrounded values.", "Between 0.5 and 5 eV, a small sphere of it in water absorbs with its most prominent peak at 3.64 eV, where its cross-section for each volume is 214 μm² per μm³ and ε is −3.3 + 1.5i for the polarisation that absorbs most. The sphere's plasmon needs ε₁ near −3.5 and a small ε₂.", "From 4.45 eV to 5.22 eV, ε₁ is negative for one polarisation and positive for another. But to count as hyperbolic it has to be larger in size than ε₂ in both, and no such range is 0.05 eV wide. Within that stretch it comes nearest at 4.96 eV, where ε is 0.56 + 3.5i across c and −0.68 + 4.2i along c.", "The remaining notes are on the crystal's structure and ground state.", "Another structure of this formula, one from Alexandria in space group P4/nmm, lies 21 meV per atom below the crystal."]}, "run_times": {"this_property": ["r²SCAN single point with independent-particle optics (5 atoms, 512 k-points, 75 bands, k·p interpolation between the k-points): 44 s on 4 vCPUs (AMD EPYC)."]}}